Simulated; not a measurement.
{"material": "amorphous SiO₂/largely crystalline HfO₂ with an oxide layer of 75% Ge and 25% Be", "family": "dipole layers between amorphous silica and largely crystalline hafnia", "design": {"dopant": "Ge", "codopant": "Be", "share": 25}, "added_cations_1e14_per_cm2": {"Be": 1.81, "Ge": 5.44}, "method": "Learned potentials made this structure. NEP89 quenched the two films, and PET-MAD relaxed them, and then, with every mass set to 25 u, melted the middle of the stack at 5000 K, held it at 3200 K for 4.5 ps, cooled it to 1400 K in 9 ps and then to 100 K, and relaxed it. r²SCAN at 500 eV (PAW, Γ point, dipole correction) then relaxed it for up to 12 steps, towards 0.12 eV/Å. Atoms tagged 0 stayed where the potentials put them, and those tagged 2 moved as one body. The undoped stacks' and crystalline oxides' values were calculated beforehand in the DFT code, with the same PAW files. A threshold shift is the vacuum step of a blank, which is the same stack with a layer of HfO₂, less this stack's.", "check_against_measurements": "This method missed its check: for six elements, differences between mean shifts were 0.32 V off, where 0.25 was allowed and predicting no change gives 0.44. That supports a large change's direction, and not its size. The other quantities are unchecked. No measured shift was compared for Be. No measured shift was compared for Ge.", "limits": "There is no silicon channel, gate metal or fixed charge, and the layer was put at the interface by hand. The potentials have no explicit long-range electrostatics. PET-MAD's energies favour large dipoles more than r²SCAN's do, so it probably exaggerates differences between layers. The slab's free faces can set its gap. The melt's height is fixed by an assumed volume for each oxide, which the added thickness mostly repeats.", "note": "This is one small glass. Its step scatters from glass to glass by 0.6 to 1.2 V, depending on the layer, so only the mean of many is a prediction. A state's shares are as the DFT code divides it among the atoms, and another division would give other shares.", "zero_of_the_shifts": "The blank only adds HfO₂ to HfO₂, which should shift nothing, yet its vacuum step lies 0.26 ± 0.05 V from that of the stack with no layer, for an unknown cause. So the zero of these shifts is unsure by about that much, and those from the blank were mostly more negative than the measured ones. This layer's mean shift is negative from the blank and positive from the stack with no layer, so the calculation doesn't show which way it moves a threshold.", "threshold_shift_of_all_cells_V": {"mean": -0.013, "standard_error": 0.083, "cells": 125, "mean_from_the_stack_with_no_layer": 0.26}, "r2SCAN": {"vacuum_step_hafnia_less_silica_eV": -1.219, "slab_gap_eV": 3.417, "highest_filled_state_shares": {"O": 0.95, "Si": 0.0, "Hf": 0.05, "Ge": 0.0, "Be": 0.0}, "lowest_empty_state_shares": {"O": 0.55, "Si": 0.0, "Hf": 0.15, "Ge": 0.29, "Be": 0.0}, "threshold_shift_V": -0.3, "largest_force_left_eV_per_angstrom": 0.099, "dopants": {"Be": {"effective_coordination_number": 2.85, "oxygen_bond_angstrom": 1.52, "share_of_its_oxygens_on_Si": 0.4, "share_of_its_oxygens_on_Hf": 0.2}, "Ge": {"effective_coordination_number": 4.29, "oxygen_bond_angstrom": 1.796, "share_of_its_oxygens_on_Si": 0.04, "share_of_its_oxygens_on_Hf": 0.91}}, "Si_O_Si_bridges": 45, "oxygens_on_one_Si": 6, "O_O_bonds": 0}, "structure_from_the_learned_potentials": {"cell_angstrom": [10.5, 10.5, 29.0], "elements": "O Si O Si O O O Si O O Si Si O O Si Si O Si O Si O O O O O O Si O O Si Si O Si O O O O O O O O O Si O Si Si Si Si O O O O O O O O Si Si O O O O Si Si O O Si O O O O Si O O Hf O Hf O O O O O O O Hf Hf O Hf O O O O O O O O O O O Hf O Hf O O O Hf Hf O Hf O Hf O O O O Hf O O O O O Hf Hf Hf O Hf O Hf O O O O O Hf Hf O Hf Hf Hf O Hf O Hf O O Ge O O O O Ge Ge Ge Ge O Be O O Be O O O O O Ge O", "tags": "1001101011100111000101100011100111001000000110010111100010001011001111101211211111111112221221112222222121112221222121212221111122212112222111221111111111111111111111", "positions_angstrom": [[5.686, 1.726, 12.402], [8.084, 5.656, 6.69], [2.458, 1.23, 7.886], [1.581, 1.396, 11.798], [3.919, 5.829, 9.905], [4.621, 7.228, 5.595], [2.464, 3.435, 9.861], [8.967, 0.831, 7.275], [2.15, 7.596, 13.527], [6.182, 8.113, 10.674], [3.308, 4.537, 10.714], [7.81, 8.662, 6.892], [7.625, 8.585, 8.525], [8.382, 6.145, 10.891], [2.52, 6.857, 12.08], [6.706, 9.289, 9.663], [8.011, 5.58, 8.319], [2.859, 3.557, 5.857], [8.404, 7.239, 6.363], [8.001, 5.194, 12.171], [5.014, 1.647, 7.333], [5.75, 8.353, 13.518], [0.799, 2.821, 11.896], [6.356, 9.006, 6.26], [0.539, 3.223, 8.055], [4.599, 8.04, 8.059], [5.857, 2.916, 11.275], [9.655, 4.122, 10.054], [4.032, 7.391, 11.987], [5.016, 5.669, 6.009], [3.93, 6.607, 8.485], [7.416, 10.386, 10.61], [1.22, 7.403, 9.308], [2.483, 5.242, 11.958], [9.648, 1.973, 6.326], [4.716, 5.544, 7.587], [1.332, 0.882, 10.256], [10.43, 6.488, 9.043], [6.643, 5.344, 5.925], [5.637, 10.237, 8.848], [2.336, 6.854, 8.243], [2.965, 3.714, 7.469], [6.07, 1.26, 8.48], [6.967, 4.024, 11.698], [5.242, 8.442, 11.95], [10.417, 3.417, 6.536], [4.815, 8.59, 6.529], [8.664, 0.311, 11.543], [9.85, 0.458, 8.569], [9.849, 9.871, 10.95], [7.62, 9.32, 15.246], [3.21, 7.53, 17.997], [1.595, 7.375, 10.89], [3.967, 4.629, 5.262], [7.546, 1.38, 7.833], [0.984, 8.976, 9.134], [4.399, 0.714, 12.545], [3.644, 0.997, 6.744], [3.87, 9.921, 6.314], [9.304, 4.615, 6.305], [4.532, 3.797, 11.377], [1.226, 3.705, 5.554], [9.131, 5.593, 9.541], [9.817, 3.265, 11.446], [8.76, 9.914, 6.487], [3.258, 1.998, 5.498], [0.272, 10.289, 9.696], [4.701, 9.925, 11.602], [6.004, 2.275, 9.776], [9.291, 4.293, 12.608], [8.941, 1.898, 11.296], [2.073, 2.758, 8.421], [1.484, 7.658, 20.015], [3.189, 9.032, 21.916], [9.785, 5.502, 16.656], [0.081, 7.256, 17.864], [1.437, 7.918, 22.201], [5.043, 0.01, 19.673], [0.143, 6.411, 15.064], [7.569, 6.163, 13.404], [8.429, 0.026, 13.085], [3.06, 2.639, 18.204], [4.772, 2.483, 20.092], [0.107, 2.118, 17.964], [3.249, 6.41, 19.658], [3.152, 0.968, 19.624], [4.69, 7.82, 20.089], [10.187, 0.005, 23.304], [8.436, 4.102, 23.73], [4.935, 4.102, 23.738], [8.951, 3.607, 16.021], [8.439, 1.297, 23.679], [1.439, 9.356, 23.728], [6.834, 9.902, 17.856], [4.917, 6.786, 15.377], [1.356, 2.424, 20.021], [10.186, 9.032, 21.915], [8.436, 9.354, 23.73], [4.936, 6.545, 23.681], [3.188, 5.252, 23.306], [10.184, 1.255, 21.72], [3.189, 0.002, 23.307], [1.434, 6.546, 23.673], [8.487, 2.256, 20.071], [1.433, 1.298, 23.677], [10.114, 0.9, 19.623], [10.292, 6.252, 19.647], [1.094, 0.344, 12.876], [6.687, 0.003, 23.306], [3.189, 3.782, 21.915], [8.435, 2.667, 22.204], [4.919, 4.082, 16.786], [6.683, 3.783, 21.917], [3.189, 1.256, 21.724], [4.937, 9.353, 23.734], [1.532, 8.861, 18.253], [6.682, 6.506, 21.724], [4.61, 5.092, 19.022], [6.684, 9.034, 21.914], [9.288, 5.025, 18.55], [10.186, 6.505, 21.72], [8.436, 7.918, 22.204], [6.685, 5.251, 23.308], [8.648, 8.59, 18.128], [10.253, 9.236, 14.46], [6.912, 3.087, 16.329], [6.304, 2.554, 18.178], [6.977, 7.179, 14.962], [1.44, 4.104, 23.73], [3.188, 6.506, 21.723], [4.94, 1.296, 23.683], [8.427, 10.247, 19.695], [8.438, 6.544, 23.674], [6.886, 1.039, 19.632], [4.871, 8.88, 18.369], [10.188, 3.78, 21.915], [4.937, 7.915, 22.205], [1.438, 2.667, 22.203], [10.188, 5.252, 23.303], [8.746, 7.625, 19.839], [3.926, 8.713, 14.796], [5.084, 9.446, 16.203], [4.936, 2.665, 22.207], [6.685, 1.257, 21.722], [3.17, 1.584, 11.985], [6.633, 10.5, 16.13], [8.417, 7.266, 16.489], [6.034, 1.519, 15.477], [5.997, 7.206, 17.734], [1.407, 10.347, 19.794], [4.692, 3.415, 18.549], [9.776, 2.043, 16.386], [1.39, 3.503, 18.485], [0.871, 7.914, 14.776], [10.217, 9.832, 17.938], [8.752, 9.667, 14.229], [0.969, 4.371, 17.007], [3.175, 10.088, 18.079], [0.394, 0.228, 14.162], [2.075, 8.66, 15.853], [0.185, 1.31, 15.189], [8.176, 1.32, 16.716], [6.912, 5.229, 15.974], [3.981, 10.472, 13.942], [5.403, 5.823, 16.862], [1.6, 5.036, 19.484]]}, "structure_after_r2SCAN": {"cell_angstrom": [10.5, 10.5, 29.0], "elements": "O Si O Si O O O Si O O Si Si O O Si Si O Si O Si O O O O O O Si O O Si Si O Si O O O O O O O O O Si O Si Si Si Si O O O O O O O O Si Si O O O O Si Si O O Si O O O O Si O O Hf O Hf O O O O O O O Hf Hf O Hf O O O O O O O O O O O Hf O Hf O O O Hf Hf O Hf O Hf O O O O Hf O O O O O Hf Hf Hf O Hf O Hf O O O O O Hf Hf O Hf Hf Hf O Hf O Hf O O Ge O O O O Ge Ge Ge Ge O Be O O Be O O O O O Ge O", "tags": "1001101011100111000101100011100111001000000110010111100010001011001111101211211111111112221221112222222121112221222121212221111122212112222111221111111111111111111111", "positions_angstrom": [[5.647, 1.696, 12.41], [8.084, 5.656, 6.69], [2.458, 1.23, 7.886], [1.564, 1.355, 11.786], [3.928, 5.862, 9.931], [4.621, 7.228, 5.595], [2.464, 3.442, 9.854], [8.967, 0.831, 7.275], [1.97, 7.477, 13.482], [6.087, 8.052, 10.595], [3.322, 4.532, 10.699], [7.81, 8.662, 6.892], [7.625, 8.585, 8.525], [8.384, 6.123, 10.875], [2.453, 6.817, 12.063], [6.678, 9.261, 9.652], [8.011, 5.58, 8.319], [2.859, 3.557, 5.857], [8.404, 7.239, 6.363], [8.001, 5.158, 12.144], [5.014, 1.647, 7.333], [5.791, 8.312, 13.425], [0.774, 2.774, 11.886], [6.356, 9.006, 6.26], [0.539, 3.223, 8.055], [4.599, 8.04, 8.059], [5.846, 2.881, 11.282], [9.656, 4.104, 10.029], [3.921, 7.501, 12.148], [5.016, 5.669, 6.009], [3.93, 6.607, 8.485], [7.387, 10.305, 10.656], [1.212, 7.406, 9.283], [2.493, 5.213, 11.946], [9.648, 1.973, 6.326], [4.716, 5.544, 7.587], [1.324, 0.876, 10.232], [10.43, 6.488, 9.043], [6.643, 5.344, 5.925], [5.637, 10.237, 8.848], [2.336, 6.854, 8.243], [2.965, 3.714, 7.469], [6.07, 1.26, 8.48], [6.963, 3.981, 11.699], [5.225, 8.442, 11.904], [10.417, 3.417, 6.536], [4.815, 8.59, 6.529], [8.646, 0.292, 11.538], [9.85, 0.458, 8.569], [9.831, 9.856, 10.938], [7.564, 9.132, 15.156], [3.051, 7.249, 17.811], [1.583, 7.346, 10.856], [3.967, 4.629, 5.262], [7.546, 1.38, 7.833], [0.984, 8.976, 9.134], [4.363, 0.662, 12.51], [3.644, 0.997, 6.744], [3.87, 9.921, 6.314], [9.304, 4.615, 6.305], [4.538, 3.787, 11.362], [1.226, 3.705, 5.554], [9.138, 5.581, 9.53], [9.803, 3.23, 11.415], [8.76, 9.914, 6.487], [3.258, 1.998, 5.498], [0.26, 10.282, 9.693], [4.72, 9.927, 11.512], [6.004, 2.253, 9.784], [9.288, 4.256, 12.577], [8.91, 1.875, 11.246], [2.073, 2.758, 8.421], [1.343, 7.379, 19.839], [3.043, 8.728, 21.726], [9.658, 5.247, 16.488], [-0.054, 7.016, 17.686], [1.29, 7.614, 22.011], [4.905, -0.292, 19.504], [-0.003, 6.237, 14.927], [7.566, 6.13, 13.356], [8.444, 0.064, 13.098], [2.903, 2.354, 18.021], [4.639, 2.178, 19.891], [-0.08, 1.895, 17.809], [3.096, 6.128, 19.471], [3.022, 0.683, 19.439], [4.567, 7.509, 19.882], [10.041, -0.299, 23.114], [8.29, 3.798, 23.54], [4.788, 3.798, 23.547], [8.756, 3.399, 15.857], [8.292, 0.992, 23.489], [1.293, 9.052, 23.538], [6.668, 9.642, 17.685], [4.667, 6.554, 15.057], [1.212, 2.141, 19.843], [10.04, 8.728, 21.724], [8.289, 9.05, 23.54], [4.79, 6.241, 23.49], [3.042, 4.948, 23.116], [10.038, 0.951, 21.529], [3.043, -0.303, 23.116], [1.288, 6.242, 23.483], [8.328, 1.971, 19.881], [1.286, 0.994, 23.486], [9.967, 0.628, 19.438], [10.153, 6.003, 19.465], [1.088, 0.256, 12.814], [6.541, -0.301, 23.116], [3.043, 3.478, 21.725], [8.289, 2.363, 22.014], [4.688, 3.812, 16.577], [6.537, 3.479, 21.726], [3.042, 0.951, 21.534], [4.791, 9.049, 23.543], [1.401, 8.606, 18.065], [6.535, 6.202, 21.534], [4.421, 4.784, 18.89], [6.538, 8.73, 21.724], [9.142, 4.788, 18.364], [10.04, 6.2, 21.53], [8.289, 7.614, 22.014], [6.539, 4.947, 23.118], [8.524, 8.356, 17.967], [10.141, 9.095, 14.31], [6.715, 2.85, 16.106], [6.137, 2.323, 17.967], [6.817, 7.041, 14.899], [1.293, 3.8, 23.54], [3.042, 6.202, 21.532], [4.794, 0.992, 23.492], [8.276, 9.98, 19.495], [8.292, 6.239, 23.484], [6.722, 0.774, 19.435], [4.717, 8.586, 18.177], [10.042, 3.476, 21.725], [4.79, 7.611, 22.015], [1.292, 2.362, 22.012], [10.042, 4.948, 23.113], [8.607, 7.368, 19.665], [3.758, 8.492, 14.556], [4.966, 9.139, 15.992], [4.79, 2.361, 22.016], [6.539, 0.953, 21.532], [3.151, 1.563, 11.964], [6.465, 10.252, 15.973], [8.261, 7.003, 16.371], [5.836, 1.249, 15.314], [5.772, 6.902, 17.387], [1.271, 10.078, 19.598], [4.528, 3.145, 18.358], [9.591, 1.845, 16.23], [1.241, 3.225, 18.302], [0.695, 7.759, 14.721], [10.082, 9.596, 17.749], [8.656, 9.547, 14.148], [0.822, 4.109, 16.82], [3.06, 9.817, 17.898], [0.27, 0.097, 14.028], [1.918, 8.498, 15.771], [0.076, 1.176, 15.058], [7.993, 1.113, 16.542], [6.669, 4.97, 15.688], [3.884, 10.31, 13.819], [5.135, 5.546, 16.498], [1.438, 4.755, 19.294]]}, "run_times": ["melt and quench of 2 cells with the learned potential PET-MAD, 64 runs (166 atoms): 2,776 to 7,722 s each on 4 vCPUs (AMD EPYC, Intel Xeon).", "r²SCAN relaxation, 128 runs (166 atoms): 108 to 814 s each on 16 vCPUs (AMD EPYC, Intel Xeon).", "HSE06 single point, 4 runs (166 atoms): 473 to 689 s each on 16 vCPUs (AMD EPYC)."]}